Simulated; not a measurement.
{"material": "amorphous Sr₀.₆Si₀.₄O₁.₄ on 4H-SiC", "family": "amorphous insulators on GaN and silicon carbide", "design": {"channel": "4H-SiC", "host": "Sr", "guest": "Si", "share": 0.4, "nitrogen": 0}, "what": "one cell of amorphous Sr₀.₆Si₀.₄O₁.₄", "formula": "Sr27O63Si18", "method": "Quenched from the melt with the learned potential PET-MAD, which also gave the vibrations, and relaxed with its cell in r²SCAN (our DFT code). The gap with vibrations is from one snapshot, so its difference from the gap at rest is noisy. A gap is at Γ. It passes over one filled level for every 20 anions, and up to as many empty ones that are spread over fewer than ten atoms. The optical permittivity is from r²SCAN in VASP.", "check_against_measurements": {"summary": "Barriers for holes were compared with 18 photoemission values from three groups, mostly of simple oxides on GaN. A change of insulator within one group's values was 0.63 eV off, against 1.03 eV for predicting no change, but among the metal oxides alone it was hardly better than predicting no change. Barriers for electrons failed the same check (1.6 eV off, no better than no change), and oxynitrides, the interface's own dipole and the other properties are unchecked.", "properties": {"barrier for holes": {"bar": "missed, with an error in a change of 0.63 eV, where 0.5 was allowed and predicting no change gives 1.03", "least_change_taken_as_resolved": "0.65 eV"}}, "failed": {"barrier for electrons": "an error in a change of 1.63 eV, against a bar of 0.50 and 1.60 for predicting no change"}}, "known_limit": "Against 12 measured cases on GaN and SiC, ten of this method's conduction edges were within about 0.8 eV, as often high as low. MgO's was about 3 eV too low, and that of an oxide of Al and Ti 1.5 eV too high. So a change in the barrier for electrons between insulators was no better than predicting none.", "caveats": ["By our own rule, a cell is partly crystallised if its cations' strongest Bragg peak is over half a perfect crystal's. Glassy ones have 0.15 to 0.4 of it, and some lie between.", "The hybrid's gaps of these glasses can miss those of real films by about 2 eV either way. Silica's is 9.9 eV against a measured 8.9 (Afanas'ev and Stesmans, 2000), and MgO's barriers on GaN are 2.3 eV for holes and 0.1 for electrons, against a measured 1.2 and 2.8 (Supardan and colleagues, 2019)."], "quench_ps": 13.8, "partly_crystallised": false, "density_g_cm3": 3.741, "optical_permittivity_zz": 2.708, "gap_ev": {"r2scan": 3.67, "hse06": 4.646, "dielectric_dependent_pbe0": 6.484, "dielectric_dependent_pbe0_with_vibrations": 6.351}, "cations": {"Si": {"anions_around": 4.0, "median_bond_angstrom": 1.632}, "Sr": {"anions_around": 6.333, "median_bond_angstrom": 2.539}}, "largest_force_left_ev_angstrom": 0.034, "structure_from_learned_potential": {"lattice_angstrom": [[12.018, 0.0, 0.0], [0.0, 12.018, 0.0], [0.0, 0.0, 12.018]], "sites_fractional": [["O", 0.2588, 0.5838, 0.7736], ["O", 0.3366, 0.5019, 0.3061], ["Si", 0.6777, 0.7848, 0.8029], ["O", 0.2973, 0.0161, 0.8229], ["O", 0.6534, 0.47, 0.0654], ["Sr", 0.6358, 0.671, 0.0978], ["O", 0.0039, 0.2822, 0.9434], ["Sr", 0.3533, 0.3194, 0.8174], ["O", 0.466, 0.3295, 0.3592], ["Sr", 0.5281, 0.9768, 0.9534], ["O", 0.7654, 0.1421, 0.4794], ["Sr", 0.9135, 0.7084, 0.8829], ["O", 0.3135, 0.4258, 0.6409], ["Sr", 0.8476, 0.5899, 0.3397], ["O", 0.8131, 0.1087, 0.2619], ["Sr", 0.1021, 0.0949, 0.4882], ["O", 0.0357, 0.3715, 0.6544], ["Sr", 0.2541, 0.5271, 0.1171], ["Sr", 0.8596, 0.218, 0.0957], ["O", 0.1821, 0.1697, 0.9302], ["O", 0.4739, 0.0819, 0.4717], ["O", 0.6448, 0.0763, 0.8195], ["Sr", 0.0622, 0.4634, 0.8526], ["Si", 0.2134, 0.7021, 0.8284], ["Sr", 0.496, 0.9059, 0.2491], ["Si", 0.2894, 0.0848, 0.9417], ["O", 0.7657, 0.8604, 0.8772], ["O", 0.5379, 0.4117, 0.8019], ["Sr", 0.0253, 0.1343, 0.799], ["O", 0.2685, 0.0413, 0.3986], ["Sr", 0.531, 0.265, 0.0643], ["Sr", 0.744, 0.4388, 0.8877], ["Sr", 0.5187, 0.7811, 0.5843], ["Si", 0.3053, 0.0732, 0.6985], ["Si", 0.7075, 0.4257, 0.1808], ["O", 0.0763, 0.9286, 0.5986], ["O", 0.3172, 0.7593, 0.8971], ["O", 0.0607, 0.9362, 0.8304], ["O", 0.8556, 0.6487, 0.1433], ["Si", 0.7544, 0.1449, 0.8525], ["O", 0.7092, 0.9509, 0.0671], ["O", 0.6458, 0.8943, 0.4555], ["Sr", 0.5163, 0.5171, 0.4252], ["Si", 0.3724, 0.9948, 0.4714], ["O", 0.2622, 0.7369, 0.1089], ["O", 0.2672, 0.0042, 0.0446], ["O", 0.9448, 0.7965, 0.7033], ["Si", 0.3694, 0.7342, 0.0301], ["Si", 0.6909, 0.7832, 0.3958], ["O", 0.2495, 0.2987, 0.3482], ["Si", 0.8095, 0.9403, 0.98], ["O", 0.4235, 0.6103, 0.0175], ["O", 0.9376, 0.5009, 0.4996], ["Si", 0.0166, 0.4984, 0.6108], ["O", 0.9542, 0.2263, 0.4031], ["O", 0.8252, 0.1784, 0.7415], ["O", 0.1397, 0.5609, 0.5837], ["O", 0.1128, 0.6758, 0.9107], ["Sr", 0.1263, 0.8636, 0.0167], ["Sr", 0.2958, 0.1391, 0.2071], ["O", 0.6846, 0.2951, 0.1928], ["Sr", 0.8375, 0.9031, 0.2315], ["O", 0.3426, 0.6464, 0.58], ["O", 0.4075, 0.1603, 0.6972], ["Sr", 0.0659, 0.3619, 0.299], ["O", 0.9545, 0.5632, 0.7127], ["Sr", 0.4795, 0.6117, 0.8216], ["Si", 0.0584, 0.8654, 0.717], ["O", 0.8281, 0.7774, 0.406], ["O", 0.6742, 0.5052, 0.2832], ["O", 0.3624, 0.3352, 0.1604], ["O", 0.3957, 0.8668, 0.4338], ["O", 0.85, 0.4297, 0.1699], ["Sr", 0.217, 0.7906, 0.5203], ["O", 0.9193, 0.8865, 0.037], ["Si", 0.2678, 0.5496, 0.6353], ["Si", 0.9227, 0.5367, 0.1079], ["O", 0.555, 0.3317, 0.5863], ["Si", 0.1243, 0.2738, 0.0055], ["O", 0.3997, 0.1601, 0.9516], ["Si", 0.3551, 0.3693, 0.2911], ["O", 0.1732, 0.78, 0.7239], ["O", 0.0424, 0.522, 0.1688], ["O", 0.3313, 0.9728, 0.6054], ["O", 0.4944, 0.0928, 0.1869], ["Sr", 0.853, 0.3042, 0.5818], ["O", 0.2022, 0.3796, 0.9712], ["O", 0.4701, 0.8162, 0.0664], ["Sr", 0.3619, 0.2687, 0.5241], ["O", 0.6452, 0.6717, 0.4566], ["O", 0.5476, 0.8108, 0.8194], ["O", 0.1075, 0.2427, 0.1349], ["O", 0.934, 0.0085, 0.4094], ["Sr", 0.602, 0.1329, 0.6299], ["O", 0.7053, 0.7993, 0.6726], ["O", 0.7045, 0.656, 0.8444], ["Si", 0.8647, 0.1229, 0.3858], ["O", 0.6618, 0.7869, 0.2628], ["O", 0.562, 0.5539, 0.6353], ["Si", 0.5912, 0.4267, 0.6753], ["O", 0.728, 0.4241, 0.6849], ["O", 0.7274, 0.2445, 0.94], ["O", 0.9148, 0.5208, 0.9746], ["Sr", 0.8418, 0.9113, 0.5636], ["O", 0.8442, 0.0634, 0.9268], ["Sr", 0.7748, 0.6157, 0.6249], ["Sr", 0.6052, 0.1744, 0.3321], ["O", 0.1942, 0.1413, 0.6649]]}, "structure_after_r2scan": {"lattice_angstrom": [[11.82, -0.042, 0.179], [-0.042, 12.351, -0.129], [0.179, -0.129, 11.8]], "sites_fractional": [["O", 0.2669, 0.5923, 0.7695], ["O", 0.3157, 0.4969, 0.3094], ["Si", 0.6755, 0.7822, 0.8069], ["O", 0.2928, 0.0177, 0.8217], ["O", 0.6467, 0.469, 0.0628], ["Sr", 0.6303, 0.6667, 0.1026], ["O", 0.0015, 0.2854, 0.9326], ["Sr", 0.3591, 0.3162, 0.8201], ["O", 0.4624, 0.3439, 0.3637], ["Sr", 0.5182, 0.9735, 0.9567], ["O", 0.7592, 0.1517, 0.4789], ["Sr", 0.9096, 0.7049, 0.8922], ["O", 0.3208, 0.4334, 0.638], ["Sr", 0.8522, 0.5951, 0.3303], ["O", 0.8107, 0.1096, 0.2603], ["Sr", 0.0989, 0.0903, 0.4865], ["O", 0.0475, 0.3765, 0.6335], ["Sr", 0.2504, 0.5272, 0.1173], ["Sr", 0.8623, 0.2243, 0.101], ["O", 0.1781, 0.1706, 0.9346], ["O", 0.473, 0.0814, 0.4626], ["O", 0.6413, 0.0704, 0.8208], ["Sr", 0.0722, 0.4625, 0.8361], ["Si", 0.2173, 0.7063, 0.8278], ["Sr", 0.5207, 0.9224, 0.2485], ["Si", 0.285, 0.0872, 0.9426], ["O", 0.761, 0.8579, 0.8841], ["O", 0.5421, 0.4072, 0.808], ["Sr", 0.0232, 0.119, 0.8057], ["O", 0.2664, 0.0358, 0.392], ["Sr", 0.5347, 0.2631, 0.0615], ["Sr", 0.7515, 0.4276, 0.8884], ["Sr", 0.5156, 0.801, 0.5923], ["Si", 0.3017, 0.0732, 0.6965], ["Si", 0.7027, 0.4317, 0.1791], ["O", 0.0773, 0.9222, 0.5985], ["O", 0.3176, 0.7624, 0.9031], ["O", 0.063, 0.9298, 0.8346], ["O", 0.8559, 0.6469, 0.1277], ["Si", 0.7527, 0.1374, 0.8542], ["O", 0.6991, 0.9503, 0.0775], ["O", 0.655, 0.8979, 0.4611], ["Sr", 0.5029, 0.5312, 0.4316], ["Si", 0.3712, 0.9941, 0.4643], ["O", 0.2536, 0.7359, 0.1168], ["O", 0.2638, 0.0072, 0.0455], ["O", 0.9508, 0.7871, 0.7084], ["Si", 0.3661, 0.7366, 0.0378], ["Si", 0.6933, 0.7834, 0.4029], ["O", 0.2479, 0.2921, 0.3523], ["Si", 0.8029, 0.9396, 0.9874], ["O", 0.423, 0.6168, 0.0223], ["O", 0.9505, 0.5002, 0.4793], ["Si", 0.0228, 0.4995, 0.5956], ["O", 0.9569, 0.2213, 0.4008], ["O", 0.8289, 0.1666, 0.7408], ["O", 0.1481, 0.5658, 0.5771], ["O", 0.1111, 0.6789, 0.9082], ["Sr", 0.1256, 0.8635, 0.0222], ["Sr", 0.2967, 0.1416, 0.206], ["O", 0.6838, 0.3045, 0.1958], ["Sr", 0.8374, 0.9092, 0.2401], ["O", 0.3537, 0.6466, 0.5688], ["O", 0.4039, 0.1598, 0.6956], ["Sr", 0.0666, 0.3704, 0.3136], ["O", 0.9532, 0.5569, 0.7012], ["Sr", 0.4852, 0.6042, 0.8231], ["Si", 0.0635, 0.859, 0.7188], ["O", 0.8325, 0.7723, 0.4129], ["O", 0.67, 0.515, 0.2817], ["O", 0.362, 0.3357, 0.1605], ["O", 0.3997, 0.8697, 0.4268], ["O", 0.8463, 0.4348, 0.1613], ["Sr", 0.2203, 0.784, 0.5086], ["O", 0.9143, 0.8895, 0.0431], ["Si", 0.2763, 0.5543, 0.6293], ["Si", 0.925, 0.5352, 0.1], ["O", 0.5593, 0.3153, 0.5939], ["Si", 0.1187, 0.2798, 0.0015], ["O", 0.3976, 0.1598, 0.9522], ["Si", 0.349, 0.3702, 0.2936], ["O", 0.1833, 0.7814, 0.7207], ["O", 0.0395, 0.5254, 0.1713], ["O", 0.332, 0.9745, 0.6022], ["O", 0.4968, 0.1034, 0.1846], ["Sr", 0.8603, 0.299, 0.5848], ["O", 0.2028, 0.3796, 0.965], ["O", 0.4659, 0.8186, 0.0767], ["Sr", 0.3597, 0.2697, 0.5269], ["O", 0.6353, 0.6812, 0.4657], ["O", 0.5426, 0.808, 0.8204], ["O", 0.0932, 0.2567, 0.1337], ["O", 0.9252, 0.0106, 0.4117], ["Sr", 0.6025, 0.1243, 0.6267], ["O", 0.7086, 0.794, 0.6747], ["O", 0.7001, 0.6573, 0.8476], ["Si", 0.8614, 0.1244, 0.3858], ["O", 0.6688, 0.7841, 0.2675], ["O", 0.5662, 0.5358, 0.6335], ["Si", 0.5959, 0.4148, 0.6764], ["O", 0.7346, 0.4179, 0.6852], ["O", 0.7267, 0.2387, 0.9408], ["O", 0.9248, 0.5155, 0.9647], ["Sr", 0.8511, 0.9029, 0.572], ["O", 0.8388, 0.0582, 0.931], ["Sr", 0.7707, 0.6106, 0.6239], ["Sr", 0.6029, 0.1917, 0.3363], ["O", 0.1884, 0.1369, 0.6646]]}, "run_times": ["r²SCAN and HSE06 on the channel's crystal in our DFT code (8 atoms): 8 s on 16 vCPUs (Intel Xeon).", "melt, quench and vibrations of the glass with PET-MAD, 6 runs (108 atoms): 1,565 to 3,192 s each on 4 vCPUs (AMD EPYC).", "r²SCAN relaxation of the glass in our DFT code, 6 runs (108 atoms): 127 to 496 s each on 16 vCPUs (AMD EPYC, Intel Xeon).", "levels of the glass in our DFT code, once with HSE06 and twice with dielectric-dependent PBE0, 6 runs (108 atoms): 203 to 370 s each on 16 vCPUs (AMD EPYC, Intel Xeon).", "melt and quench of the insulator on the channel with PET-MAD, 10 runs (281 atoms): 1,185 to 1,636 s each on 16 vCPUs (AMD EPYC).", "r²SCAN relaxation of the stack in our DFT code, 10 runs (377 atoms): 220 to 976 s each on 16 vCPUs (Intel Xeon)."]}